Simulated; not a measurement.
{"material": "amorphous SiO₂/largely crystalline HfO₂ with an oxide layer of 50% Al and 50% Ti, at 3.6×10¹⁴ cations/cm²", "family": "thinner and thicker dipole layers between amorphous silica and largely crystalline hafnia", "design": {"dopant": "Al", "codopant": "Ti", "share": 50, "cations": 4}, "added_cations_1e14_per_cm2": {"Al": 1.81, "Ti": 1.81}, "method": "Learned potentials made this structure. NEP89 quenched the two films, and PET-MAD relaxed them, and then, with every mass set to 25 u, melted the middle of the stack at 5000 K, held it at 3200 K for 4.5 ps, cooled it to 1400 K in 9 ps and then to 100 K, and relaxed it. r²SCAN at 500 eV (PAW, Γ point, dipole correction) then relaxed it for up to 12 steps, towards 0.12 eV/Å. Atoms tagged 0 stayed where the potentials put them, and those tagged 2 moved as one body. The undoped stacks' and crystalline oxides' values were calculated beforehand in the DFT code, with the same PAW files. A threshold shift is the vacuum step of a blank, which is the same stack with a layer of HfO₂, less this stack's. The blank's layer has as many cations as this one. What HSE06 adds to the blank is taken from a blank with eight. No cell was tested for whether bonds still join the silica to the hafnia.", "check_against_measurements": "At this dose the method failed its check. With La, Al and Y, mean shifts from the blank were 0.165 V off, where predicting no shift gives 0.166, though the three came out in the measured order. From the stack with no layer, which wasn't the check's zero, they were 0.05 V off. The measured values were interpolated or scaled from other doses, and the other elements and quantities are unchecked at this one. Measured with Al alone, in other stacks: +40 mV for each 10¹⁴/cm² (Suarez-Segovia et al., IEEE Electron Device Letters), and +0.12 V for 0.56 nm of its oxide (Zheng et al., IEEE Transactions on Electron Devices, 2022). Measured with Ti alone, in other stacks: about +0.25 V for 1 nm of its oxide (Maeng et al., Applied Physics Letters 96, 082905, 2010).", "limits": "There is no silicon channel, gate metal or fixed charge, and the layer was put at the interface by hand. The potentials have no explicit long-range electrostatics. PET-MAD's energies favour large dipoles more than r²SCAN's do, so it probably exaggerates differences between layers. The slab's free faces can set its gap. The melt's height is fixed by an assumed volume for each oxide, which the added thickness mostly repeats.", "note": "This is one small glass. Its step scatters from glass to glass by 0.6 to 1.2 V, depending on the layer, so only the mean of many is a prediction. A state's shares are as the DFT code divides it among the atoms, and another division would give other shares.", "zero_of_the_shifts": "The blank only adds HfO₂ to HfO₂, which should shift nothing, yet its vacuum step lies 0.21 ± 0.05 V from that of the stack with no layer, for an unknown cause. So the zero of these shifts is unsure by about that much, and those from the blank were mostly more negative than the measured ones.", "threshold_shift_of_all_cells_V": {"mean": 0.027, "standard_error": 0.071, "cells": 127, "mean_from_the_stack_with_no_layer": 0.244}, "r2SCAN": {"vacuum_step_hafnia_less_silica_eV": -0.319, "slab_gap_eV": 2.875, "highest_filled_state_shares": {"O": 0.95, "Si": 0.0, "Hf": 0.05, "Al": 0.0, "Ti": 0.0}, "lowest_empty_state_shares": {"O": 0.19, "Si": 0.01, "Hf": 0.01, "Al": 0.0, "Ti": 0.78}, "threshold_shift_V": -0.603, "largest_force_left_eV_per_angstrom": 0.119, "dopants": {"Al": {"effective_coordination_number": 3.9, "oxygen_bond_angstrom": 1.76, "share_of_its_oxygens_on_Si": 0.5, "share_of_its_oxygens_on_Hf": 0.62}, "Ti": {"effective_coordination_number": 4.22, "oxygen_bond_angstrom": 1.853, "share_of_its_oxygens_on_Si": 0.5, "share_of_its_oxygens_on_Hf": 0.5}}, "Si_O_Si_bridges": 42, "oxygens_on_one_Si": 12, "O_O_bonds": 0}, "structure_from_the_learned_potentials": {"cell_angstrom": [10.5, 10.5, 28.0], "elements": "O O Si Si Si O O O Si O O Si O O Si O Si O Si Si O O O O O Si O Si O O O O Si O Si Si O O Si O O O O Si O O O O O O Si O O Si O O O O O O Si O Si O Si Si O O O Si Si O O O O O O O Hf O O Hf O Hf O Hf Hf O Hf O Hf Hf O O Hf O O O Hf O O O O O O Hf O O Hf O O Hf O O Hf O Hf O Hf O Hf Hf Hf O Hf O Hf O O O Hf O O O O O O O O O Hf O O Hf O O O O Al O O Ti Al Ti O", "tags": "11100011100110011011101000011110000000100010011110101111001111101011100022111121112122111221121122212221122111211111211112212211121212112211111211111111111", "positions_angstrom": [[4.443, 9.566, 11.194], [9.256, 0.011, 10.962], [1.885, 5.792, 13.143], [5.177, 0.056, 6.985], [10.236, 8.836, 7.37], [8.065, 0.122, 8.684], [5.27, 2.252, 12.852], [1.357, 10.458, 10.522], [9.511, 2.677, 13.679], [1.141, 4.42, 7.764], [4.697, 5.555, 5.804], [0.624, 3.658, 11.372], [7.376, 8.809, 10.742], [2.021, 5.082, 5.399], [1.091, 3.98, 6.198], [10.254, 4.986, 10.856], [4.511, 1.904, 14.235], [6.965, 6.523, 6.947], [7.784, 10.343, 10.245], [4.757, 4.676, 9.551], [1.104, 6.492, 9.382], [5.476, 10.496, 8.548], [8.752, 6.661, 9.428], [4.266, 1.364, 6.586], [8.49, 2.088, 6.955], [3.159, 6.142, 5.93], [2.283, 10.496, 5.614], [4.977, 0.211, 10.162], [1.679, 4.344, 12.406], [1.37, 2.641, 10.293], [4.961, 6.079, 10.353], [9.384, 10.019, 6.575], [2.674, 8.983, 6.128], [4.204, 9.258, 6.705], [2.622, 1.268, 6.598], [8.585, 3.684, 6.611], [8.774, 4.814, 7.792], [2.877, 6.382, 7.517], [2.121, 1.243, 9.797], [6.706, 0.15, 6.378], [2.934, 7.616, 5.246], [1.292, 8.655, 6.959], [10.368, 7.99, 11.126], [8.154, 0.487, 7.106], [1.854, 2.555, 6.019], [8.152, 6.587, 12.867], [3.144, 4.574, 9.399], [7.828, 3.308, 16.681], [5.36, 3.471, 10.451], [9.471, 7.399, 7.178], [5.688, 3.594, 12.033], [7.084, 4.106, 6.02], [6.776, 5.098, 14.596], [10.493, 9.554, 10.468], [6.478, 0.715, 10.716], [5.422, 7.35, 12.534], [10.009, 3.853, 5.765], [5.543, 4.683, 8.168], [6.1, 9.52, 13.36], [0.583, 6.682, 13.406], [7.85, 5.06, 13.408], [4.699, 4.756, 12.61], [10.193, 6.524, 10.221], [2.164, 1.002, 8.158], [4.492, 6.194, 11.9], [2.068, 5.464, 8.58], [10.163, 2.652, 12.195], [3.71, 1.264, 10.171], [7.206, 4.118, 12.216], [8.352, 6.4, 7.81], [6.032, 5.204, 6.694], [10.206, 9.215, 8.951], [9.468, 3.359, 21.11], [1.962, 10.22, 20.491], [0.366, 1.628, 18.692], [10.266, 3.554, 17.152], [8.495, 9.246, 13.337], [3.012, 1.351, 14.123], [3.404, 8.62, 20.939], [9.444, 8.1, 15.451], [5.455, 0.98, 15.201], [9.126, 8.871, 17.29], [10.046, 8.703, 22.754], [6.005, 3.759, 19.892], [1.992, 1.625, 22.416], [3.173, 1.583, 20.753], [7.289, 0.222, 14.492], [5.135, 5.766, 19.825], [9.233, 1.7, 17.254], [4.222, 3.402, 20.905], [8.779, 1.44, 20.905], [1.475, 10.363, 18.425], [8.092, 0.055, 16.262], [6.903, 4.776, 21.65], [6.112, 10.469, 19.844], [9.169, 4.26, 13.954], [9.858, 7.053, 20.868], [7.305, 7.766, 22.681], [6.03, 6.64, 21.729], [4.959, 8.078, 17.228], [9.973, 10.195, 20.614], [1.597, 3.575, 20.616], [2.073, 8.671, 22.569], [6.57, 1.959, 20.496], [3.625, 8.545, 14.315], [0.719, 6.946, 22.329], [1.816, 6.835, 20.631], [2.842, 1.798, 18.826], [6.086, 7.298, 18.616], [2.464, 5.217, 18.867], [1.985, 5.05, 22.639], [4.113, 1.739, 17.194], [6.981, 5.915, 17.378], [0.05, 0.032, 16.732], [1.375, 0.546, 15.071], [5.147, 0.5, 18.229], [8.812, 5.263, 20.87], [7.878, 4.31, 19.256], [1.307, 3.528, 18.515], [2.953, 6.617, 12.176], [1.124, 6.939, 18.631], [3.116, 5.196, 20.93], [0.604, 3.408, 22.31], [1.88, 7.216, 16.819], [8.475, 8.563, 21.276], [9.988, 1.443, 22.597], [3.603, 7.431, 15.969], [10.377, 5.083, 19.178], [8.33, 1.132, 18.865], [7.472, 10.356, 21.273], [6.152, 4.409, 16.33], [10.009, 5.234, 22.65], [0.188, 8.833, 18.571], [5.489, 8.411, 20.492], [7.527, 6.895, 20.253], [2.755, 8.506, 19.022], [4.034, 6.786, 21.991], [4.4, 0.044, 21.177], [7.444, 8.906, 18.607], [9.575, 6.871, 17.648], [8.927, 4.969, 17.683], [4.382, 5.558, 16.341], [5.285, 3.299, 17.962], [0.78, 10.293, 22.203], [0.024, 2.01, 14.778], [0.766, 9.563, 13.964], [2.624, 0.271, 16.71], [4.497, 3.22, 15.258], [3.198, 4.404, 15.735], [8.159, 1.779, 13.74], [2.462, 3.252, 16.794], [10.088, 8.192, 13.834], [4.511, 8.913, 12.854], [7.25, 8.214, 12.436], [2.556, 5.506, 14.583]]}, "structure_after_r2SCAN": {"cell_angstrom": [10.5, 10.5, 28.0], "elements": "O O Si Si Si O O O Si O O Si O O Si O Si O Si Si O O O O O Si O Si O O O O Si O Si Si O O Si O O O O Si O O O O O O Si O O Si O O O O O O Si O Si O Si Si O O O Si Si O O O O O O O Hf O O Hf O Hf O Hf Hf O Hf O Hf Hf O O Hf O O O Hf O O O O O O Hf O O Hf O O Hf O O Hf O Hf O Hf O Hf Hf Hf O Hf O Hf O O O Hf O O O O O O O O O Hf O O Hf O O O O Al O O Ti Al Ti O", "tags": "11100011100110011011101000011110000000100010011110101111001111101011100022111121112122111221121122212221122111211111211112212211121212112211111211111111111", "positions_angstrom": [[4.559, 9.622, 11.238], [9.312, 0.08, 10.936], [2.074, 5.791, 13.085], [5.177, 0.056, 6.985], [10.236, 8.836, 7.37], [8.065, 0.122, 8.684], [5.584, 2.309, 12.812], [1.397, 10.472, 10.505], [9.789, 2.714, 13.655], [1.141, 4.42, 7.764], [4.697, 5.555, 5.804], [0.73, 3.693, 11.284], [7.478, 8.847, 10.726], [2.021, 5.082, 5.399], [1.091, 3.98, 6.198], [10.248, 4.968, 10.83], [4.886, 2.021, 14.228], [6.965, 6.523, 6.947], [7.832, 10.386, 10.248], [4.786, 4.716, 9.564], [1.102, 6.489, 9.383], [5.476, 10.496, 8.548], [8.76, 6.665, 9.425], [4.266, 1.364, 6.586], [8.49, 2.088, 6.955], [3.159, 6.142, 5.93], [2.283, 10.496, 5.614], [5.029, 0.246, 10.162], [1.844, 4.454, 12.17], [1.422, 2.671, 10.18], [5.06, 6.117, 10.341], [9.384, 10.019, 6.575], [2.674, 8.983, 6.128], [4.204, 9.258, 6.705], [2.622, 1.268, 6.598], [8.585, 3.684, 6.611], [8.774, 4.814, 7.792], [2.877, 6.382, 7.517], [2.159, 1.255, 9.781], [6.706, 0.15, 6.378], [2.934, 7.616, 5.246], [1.292, 8.655, 6.959], [10.408, 8.025, 11.113], [8.154, 0.487, 7.106], [1.854, 2.555, 6.019], [8.383, 6.582, 12.646], [3.173, 4.626, 9.414], [8.306, 3.48, 16.566], [5.429, 3.514, 10.44], [9.471, 7.399, 7.178], [5.912, 3.655, 11.976], [7.084, 4.106, 6.02], [7.119, 5.19, 14.472], [10.526, 9.585, 10.45], [6.53, 0.77, 10.685], [5.656, 7.419, 12.51], [10.009, 3.853, 5.765], [5.543, 4.683, 8.168], [6.402, 9.573, 13.331], [0.808, 6.746, 13.327], [8.133, 5.078, 13.246], [4.979, 4.828, 12.622], [10.195, 6.527, 10.231], [2.164, 1.002, 8.158], [4.707, 6.258, 11.917], [2.068, 5.464, 8.58], [10.426, 2.612, 12.176], [3.745, 1.279, 10.161], [7.45, 4.129, 12.085], [8.352, 6.4, 7.81], [6.032, 5.204, 6.694], [10.206, 9.215, 8.951], [10.097, 3.53, 21.013], [2.591, 10.39, 20.394], [0.766, 1.818, 18.698], [10.771, 3.695, 17.078], [8.792, 9.244, 13.342], [3.368, 1.52, 14.119], [4.034, 8.791, 20.843], [9.925, 8.228, 15.41], [5.81, 1.067, 15.186], [9.663, 9.044, 17.238], [10.676, 8.874, 22.658], [6.622, 3.913, 19.814], [2.622, 1.796, 22.319], [3.803, 1.754, 20.656], [7.63, 0.25, 14.475], [5.752, 5.938, 19.74], [9.704, 1.868, 17.177], [4.851, 3.572, 20.809], [9.408, 1.611, 20.808], [1.986, 10.534, 18.409], [8.563, 0.152, 16.173], [7.532, 4.946, 21.554], [6.838, 10.654, 19.658], [9.464, 4.312, 13.812], [10.488, 7.224, 20.772], [7.934, 7.937, 22.584], [6.659, 6.81, 21.632], [5.615, 8.291, 17.206], [10.602, 10.365, 20.518], [2.227, 3.746, 20.52], [2.703, 8.842, 22.473], [7.276, 2.173, 20.43], [3.981, 8.68, 14.388], [1.348, 7.117, 22.233], [2.445, 7.006, 20.534], [3.286, 1.967, 18.756], [6.708, 7.446, 18.578], [3.036, 5.371, 18.779], [2.614, 5.221, 22.542], [4.57, 1.924, 17.132], [7.49, 6.064, 17.256], [0.525, 0.217, 16.705], [1.762, 0.678, 15.036], [5.601, 0.777, 18.277], [9.442, 5.434, 20.774], [8.476, 4.486, 19.149], [1.828, 3.691, 18.455], [3.185, 6.679, 12.234], [1.637, 7.075, 18.586], [3.745, 5.367, 20.834], [1.234, 3.579, 22.214], [2.326, 7.269, 16.751], [9.104, 8.734, 21.179], [10.618, 1.614, 22.501], [4.104, 7.712, 16.107], [10.942, 5.261, 19.068], [8.754, 1.166, 18.739], [8.101, 10.527, 21.177], [6.61, 4.576, 16.266], [10.638, 5.404, 22.554], [0.742, 8.98, 18.488], [6.118, 8.582, 20.396], [8.16, 7.065, 20.156], [3.335, 8.682, 18.879], [4.664, 6.957, 21.894], [5.03, 0.215, 21.081], [8.027, 9.085, 18.556], [10.039, 7.05, 17.618], [9.451, 5.139, 17.554], [4.795, 5.799, 16.103], [5.788, 3.495, 17.891], [1.41, 10.464, 22.107], [0.306, 2.091, 14.777], [1.151, 9.727, 13.879], [3.08, 0.416, 16.655], [4.942, 3.352, 15.223], [3.62, 4.57, 15.638], [8.43, 1.831, 13.716], [2.974, 3.412, 16.76], [10.481, 8.339, 13.777], [4.788, 8.987, 12.876], [7.512, 8.233, 12.417], [2.649, 5.29, 14.476]]}, "run_times": ["melt and quench of 2 cells with the learned potential PET-MAD, 64 runs (155 atoms): 1,878 to 4,129 s each on 4 vCPUs (AMD EPYC, Intel Xeon).", "r²SCAN relaxation, 128 runs (155 atoms): 105 to 705 s each on 16 vCPUs (AMD EPYC, Intel Xeon).", "HSE06 single point, 4 runs (155 atoms): 358 to 824 s each on 16 vCPUs (AMD EPYC, Intel Xeon)."]}